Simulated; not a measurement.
{"formula": "C7H9BrCuN", "space_group": "C2/c", "property": "surface energy and band edges", "of": {"face": "(1 1 0)", "termination": "half a plane of H, with H (out of CH) at 0.78 Å, CH (out of C2H) at 0.99 Å, H at 1.15 Å, H at 1.42 Å, half a plane of C at 1.62 Å, C at 1.87 Å, C (out of C2H) at 2.21 Å, C (out of CH) at 2.42 Å, 3 H at 2.66 Å, C at 2.91 Å, half a plane of H at 3.14 Å and C at 3.45 Å beneath it as cut"}, "method": {"name": "r²SCAN+rVV10 on a slab, with HSE06 for the band edges that are marked so", "program": "dft", "known_error": "In our tests on ten faces, ionisation energies were on average 0.4 eV off in HSE06 and 0.8 in r²SCAN, and up to 1.1 and 1.7 too low (MgO), and seven faces' affinities 0.3 and 0.4 eV off on average, and up to 0.9 and 1.2; the surface energy is untested."}, "notes": ["Layers, chains or molecules can stay where the learned potential left them, with forces under the limit, so the outer atoms' moves are unsure.", "The cut isn't flat, but goes round some atoms.", "The cut breaks no bond between nearest neighbours.", "The slab is bare and stoichiometric. A learned potential (PET-OMat) chose its cut and starting positions, from which r²SCAN+rVV10 relaxed it, with its middle held. A reconstruction may have been missed.", "The remaining notes are on the crystal's structure and ground state.", "r²SCAN binds monovalent Cu in halides too weakly against divalent Cu and the metal, by 0.3 to 0.5 eV for each Cu atom in our tests against measurement. So it makes the real CuCl, CuBr and CuI unstable, and halides with less Cu too stable.", "r²SCAN+rVV10 puts Cu's and Ag's filled d levels too high, so such a compound's gap is typically 0.6 to 1.1 eV too narrow, and can close."], "structure": {"cell": {"a": 13.174, "b": 14.903, "c": 7.913, "beta": 100.19}, "sites": [["N", "8f", 0.0973, 0.1874, 0.0525], ["H", "8f", 0.1116, 0.407, 0.3422], ["H", "8f", 0.0768, 0.3143, 0.5635], ["H", "8f", 0.0951, 0.2472, 0.287], ["H", "8f", 0.105, 0.1388, 0.8108], ["H", "8f", 0.0857, 0.4788, 0.1612], ["H", "8f", 0.2098, 0.3364, 0.6281], ["H", "8f", 0.163, 0.4201, 0.8887], ["H", "8f", 0.2138, 0.4495, 0.2478], ["H", "8f", 0.165, 0.2242, 0.5891], ["Cu", "8f", 0.0532, 0.0698, 0.1275], ["C", "8f", 0.1058, 0.2595, 0.1562], ["C", "8f", 0.1116, 0.1986, 0.8904], ["C", "8f", 0.1272, 0.345, 0.1024], ["C", "8f", 0.1348, 0.2811, 0.8244], ["C", "8f", 0.1347, 0.424, 0.2205], ["C", "8f", 0.1428, 0.3548, 0.9337], ["C", "8f", 0.1482, 0.2892, 0.6414], ["Br", "8f", 0.1326, 0.0396, 0.4344]], "relaxed_in": "r²SCAN+rVV10", "starting_structure": "a measured one from the Crystallography Open Database", "slab": {"atoms": 228, "thickness_A": 29.3, "surface_cell": {"a": 7.91, "b": 9.95, "gamma": 83.3}}}, "values": {"surface_energy_J_per_m2": 0.13, "ionisation_energy_eV": 3.34, "electron_affinity_eV": 1.87, "ionisation_energy_hse06_eV": 4.19, "electron_affinity_hse06_eV": 1.47, "gap_at_face_eV": 1.47, "tensile_surface_stress_averaged_over_directions_N_per_m": 0.1, "outer_atoms_move_out_from_slab_middle_A": {"H": -0.1}}, "ground_state": {"method": "r²SCAN+rVV10", "program": "dft", "energy_above_hull_meV_per_atom": 156, "magnetic_order": "none"}, "notes_on_the_results": {"notes": ["The remaining notes are on the crystal's structure and ground state.", "Its volume ends 9% smaller than in the measured structure from which it began. The calculation leaves out thermal and zero-point expansion."]}, "run_times": {"this_property": ["The learned potential PET-OMat, first guess at the structure, which DFT may not use (76 atoms): 25 s on 4 vCPUs (AMD EPYC).", "The learned potential PET-OMat, screening and relaxations of candidate slabs, 6 runs: from 13 s (at most 128 atoms) to 23 min (at most 200 atoms, 7 faces) on 16 vCPUs (AMD EPYC), summing to 48 min.", "r²SCAN+rVV10 relaxation in a fixed cell, 8 runs (cell with vacuum): from 2.3 min (152 atoms, 6 k-points, 15 steps) to 8.8 min (228 atoms, 6 k-points, 19 steps) on 16 vCPUs, summing to 40 min.", "r²SCAN+rVV10 single point, 15 runs: from 17 s (76 atoms, 3×3×3 k-mesh) to 2.2 min (228 atoms, 6 k-points, cell with vacuum) on 16 vCPUs, summing to 13 min.", "r²SCAN+rVV10 single point with band energies, 6 runs: from 5 s (76 atoms, 12 k-points, bands at 1 k-point) to 8.5 min (228 atoms, 6 k-points, bands at 14 k-points, cell with vacuum) on 16 vCPUs, summing to 18 min.", "HSE06 single point (76 atoms, 12 k-points): 39 s on 32 vCPUs (Intel Xeon).", "HSE06 single point, 4 runs (152 atoms, cell with vacuum): from 51 s (2 k-points) to 5.9 min (4 k-points) on 16 vCPUs, summing to 11 min.", "Together these used 35 vCPU-hours.", "These runs were for 4 cuts of its faces together."]}}